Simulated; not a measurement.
{"formula": "Cu13Al3", "space_group": "Amm2", "property": "orbital make-up of the electronic states", "method": {"name": "r²SCAN, with Löwdin's projections of the states", "program": "our DFT code", "known_error": "In our tests on 61 crystals, our DFT code and VASP agreed within 0.05 eV on a centre and 1 point on a share nine times in ten, but another choice of orbitals often changes a share by 10 to 60% of itself, and typically moves a centre by 0.1 eV, or by 0.3 for an early metal's d and 0.7 for a metal's p."}, "notes": ["Our DFT code projects the states on free atoms' orbitals, made orthogonal by Löwdin's method, and our own script averages over energy, so counts and shares are approximate.", "A shell's centre is the mean energy of the middle 80% of its filled states, over all its element's atoms, and its marks are the means around their 10% and 90% points. Its count includes its share of the bonds, so a formally empty shell has one too.", "Energies are from the Fermi level, and states are counted down to −12 eV, or −17 for Al 3p. A shell may have gaps between its marks, so its centre is a mean and needn't be a level. Weight in a distant band can pull a mark far out, and the centre too.", "Densities of states are of both spins, and are converged to about 5%, except beside narrow peaks and in dips. Those at the Fermi level are averaged over about 0.1 eV, so beside a steep edge they take in its tail."], "caution": "Some of these results are doubtful; see the notes after them.", "values": {"filled_shells": {"Cu 3d": {"electrons_per_atom": 9.8, "centre_eV": -3.36, "lower_mark_eV": -4.8, "upper_mark_eV": -2.1}, "Al 3p": {"electrons_per_atom": 2.8, "centre_eV": -4.24, "lower_mark_eV": -7.8, "upper_mark_eV": -0.7}}, "states_at_the_fermi_level_per_eV_per_atom": 0.3, "mean_states_per_eV_per_atom_in_ranges_from_the_fermi_level": {"−1.5 to 0 eV": 0.33, "−0.3 to 0 eV": 0.27, "0 to 0.3 eV": 0.28, "0 to 1.5 eV": 0.24}, "shares_at_the_fermi_level_percent": {"Al 3p": 28, "Cu 3d": 27, "the rest": 45}, "states_at_the_fermi_level_per_eV_per_atom_of_its_element": {"Cu 3d": 0.1, "Al 3p": 0.45}}, "structure": {"cell": {"a": 7.326, "b": 7.141, "c": 7.316}, "sites": [["Cu", "2a", 0, 0, 0.001], ["Cu", "2a", 0, 0, 0.4976], ["Cu", "2b", 0.5, 0, 0], ["Cu", "4c", 0.2495, 0, 0.2437], ["Cu", "4d", 0, 0.245, 0.2486], ["Cu", "4e", 0.5, 0.2433, 0.7432], ["Cu", "8f", 0.2489, 0.2471, 0.4983], ["Al", "2b", 0.5, 0, 0.4806], ["Al", "4c", 0.2419, 0, 0.7549]], "relaxed_in": "r²SCAN", "starting_structure": "a calculated one from the Alexandria database"}, "ground_state": {"method": "r²SCAN", "program": "our DFT code", "energy_above_hull_meV_per_atom": 29, "magnetic_order": "none"}, "notes_on_the_results": {"notes": ["Within 1.5 eV of the Fermi level the density of states, per eV and atom and averaged over about 0.1 eV, is highest (0.42) at the lower end of that range. Within 1.5 eV of the Fermi level it is lowest (0.18) at +1.40 eV.", "The rest of the states lies in shells that aren't named, such as most elements' outer s, or in no orbital, as between the atoms. At the Fermi level it is so large that the named shells are a poor description. Most metals' empty p shells aren't projected on, so their neighbours' counts and shares take in part of that weight."]}, "run_times": {"this_property": ["Our DFT code, r²SCAN single point with density of states (16 atoms, 245 k-points, 1,521-point k-mesh for the density of states): 3.0 min on 16 vCPUs (Intel Xeon)."]}}